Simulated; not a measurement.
{"formula": "MgZr2TiN", "space_group": "P4/mmm", "property": "orbital make-up of the electronic states", "method": {"name": "r²SCAN, with Löwdin's projections of the states", "program": "our DFT code", "known_error": "In our tests on 61 crystals, our DFT code and VASP agreed within 0.05 eV on a centre and 1 point on a share nine times in ten, but another choice of orbitals often changes a share by 10 to 60% of itself, and typically moves a centre by 0.1 eV, or by 0.3 for an early metal's d and 0.7 for a metal's p."}, "notes": ["Our DFT code projects the states on free atoms' orbitals, made orthogonal by Löwdin's method, and our own script averages over energy, so counts and shares are approximate.", "A shell's centre is the mean energy of the middle 80% of its filled states, over all its element's atoms, and its marks are the means around their 10% and 90% points. Its count includes its share of the bonds, so a formally empty shell has one too.", "What a shell has below the lowest energy that is counted, as in the 2s bands of N, O and F, is left out, so its count can be short.", "Energies are from the Fermi level, and states are counted down to −12 eV. A shell may have gaps between its marks, so its centre is a mean and needn't be a level. Weight in a distant band can pull a mark far out, and the centre too.", "Densities of states are of both spins, and are converged to about 5%, except beside narrow peaks and in dips. Those at the Fermi level are averaged over about 0.1 eV, so beside a steep edge they take in its tail.", "The rest of the states lies in shells that aren't named, such as most elements' outer s, or in no orbital, as between the atoms. Most metals' empty p shells aren't projected on, so their neighbours' counts and shares take in part of that weight.", "The remaining notes are on the crystal's structure and ground state.", "r²SCAN can give a metal moments that are too large, or that the real one lacks, and can choose the wrong order."], "values": {"filled_shells": {"Zr 4d": {"electrons_per_atom": 3.2, "centre_eV": -1.72, "lower_mark_eV": -4.8, "upper_mark_eV": -0.4}, "Ti 3d": {"electrons_per_atom": 2.8, "centre_eV": -1.59, "lower_mark_eV": -5.0, "upper_mark_eV": -0.3}, "N 2p": {"electrons_per_atom": 4.1, "centre_eV": -4.88, "lower_mark_eV": -6.0, "upper_mark_eV": -3.6}}, "states_at_the_fermi_level_per_eV_per_atom": 0.5, "mean_states_per_eV_per_atom_in_ranges_from_the_fermi_level": {"−1.5 to 0 eV": 0.8, "−0.3 to 0 eV": 0.61, "0 to 0.3 eV": 0.33, "0 to 1.5 eV": 0.71}, "shares_at_the_fermi_level_percent": {"Zr 4d": 59, "Ti 3d": 24, "N 2p": 2, "the rest": 15}, "states_at_the_fermi_level_per_eV_per_atom_of_its_element": {"Zr 4d": 0.73, "Ti 3d": 0.6, "N 2p": 0.05}}, "structure": {"cell": {"a": 4.581, "c": 4.097}, "sites": [["Mg", "1a", 0, 0, 0], ["Zr", "2e", 0, 0.5, 0.5], ["Ti", "1c", 0.5, 0.5, 0], ["N", "1d", 0.5, 0.5, 0.5]], "relaxed_in": "r²SCAN", "starting_structure": "a calculated one from the Alexandria database"}, "ground_state": {"method": "r²SCAN", "program": "our DFT code", "energy_above_hull_meV_per_atom": 55, "magnetic_order": "antiferromagnetic"}, "notes_on_the_results": {"notes": ["Within 1.5 eV of the Fermi level the density of states, per eV and atom and averaged over about 0.1 eV, is highest (1.16) at +0.65 eV. Within 1.5 eV of the Fermi level it is lowest (0.28) at +0.20 eV."]}, "run_times": {"this_property": ["Our DFT code, r²SCAN single point with density of states (10 atoms, 324 k-points, 1,600-point k-mesh for the density of states, spin-polarised): 15 s on 16 vCPUs (AMD EPYC)."]}}